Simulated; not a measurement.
{"formula": "Cu2HgSiTe3S", "space_group": "Cm", "property": "point defect", "of": {"defect": "S vacancy"}, "method": {"name": "DD-RSH-CAM supercell at one k-point, with the atoms held where r²SCAN+rVV10 left them after a search in PBEsol, and corrected for its size", "program": "VASP 6.6.1, with our DFT code for the band gap and the permittivities, our DFT code for the step to the valence-band top, and pydefect 0.10.1 for the correction", "known_error": "Seven anion vacancies' levels were 0.2 eV from measured ones on average. Any check of this hybrid's levels against measurement, here or in the notes, used r²SCAN's step from the supercell's highest filled level to the valence-band top. None was repeated with the hybrid's own step, which is used here. That step is calculated in our DFT code, and is taken to be the same in VASP."}, "notes": ["Those differ slightly, which adds to the error of any difference between the runs, and can by itself fail a check.", "The remaining notes are on the crystal's structure and ground state.", "r²SCAN+rVV10 puts Cu's and Ag's filled d levels too high, so such a compound's gap is typically 0.6 to 1.1 eV too narrow, and can close."], "caution": "Some of these results are doubtful; see the notes after them.", "values": {"host_band_gap_eV": 0.97, "stable_charges": [0, -2], "further_charges_may_be_stable": true, "transition_levels": [{"charges": "0/-2", "above_valence_band_eV": 0.81, "below_conduction_band_eV": 0.16}]}, "structure": {"cell": {"a": 8.411, "b": 8.466, "c": 7.002, "beta": 125.91}, "sites": [["Cu", "4b", 0, 0.2233, 0], ["Hg", "2a", 0.5018, 0, 0.4775], ["Si", "2a", 0.0093, 0, 0.455], ["Te", "2a", 0.6353, 0, 0.1895], ["Te", "4b", 0.1296, 0.2261, 0.7465], ["S", "2a", 0.0992, 0, 0.2227]], "relaxed_in": "r²SCAN+rVV10", "starting_structure": "a calculated one from the Open Quantum Materials Database"}, "ground_state": {"method": "r²SCAN+rVV10", "program": "our DFT code", "energy_above_hull_meV_per_atom": 45, "magnetic_order": "none"}, "notes_on_the_results": {"notes": ["Charges from +2 to −2 were calculated, in a supercell of 48 atoms whose images lie 11.0 Å apart. There, at one mean-value k-point, away from Γ, VASP relaxed 17 defect structures with PBEsol, and then, with r²SCAN+rVV10, the best at each charge that the defect held. A relaxation stops, often at its first step in the second functional, once it is predicted to gain under 4 meV more in the first or 8 meV in the second, and that gain is counted. One that runs out of steps may have up to 50 meV left. The size correction (after Kumagai and Oba) uses a static permittivity of 12.1 to 16.6 by axis, from our DFT code's perturbation theory with r²SCAN. That functional gives this crystal a direct gap of only 0.38 eV, so the permittivity is a rough one, from a coarse k-mesh that avoids the points of high symmetry.", "VASP then ran DD-RSH-CAM on three of the defect's structures and on the perfect cell, with the atoms held. Those are the states that were stable in r²SCAN or might become so, and the hybrid hasn't tested any other charge. The valence-band top is the perfect cell's highest level, moved by DD-RSH-CAM's own step from its k-point to the true top, and the gap of 1.0 eV is DD-RSH-CAM's by our DFT code. These values leave out spin–orbit coupling, which narrows the ground state's gap by 0.06 eV. The step from the perfect cell's highest filled level to the valence-band top is 0.42 eV, by two DD-RSH-CAM runs in our DFT code on r²SCAN+rVV10's structures: the perfect supercell at its one k-point, and the crystal's own cell on a k-mesh. Having only one k-point shifts that level, usually downwards through the exact exchange, and counting the step from it cancels that error. DD-RSH-CAM's share of exact exchange falls from 100% at short range to 8% at long range, which is the inverse of the crystal's electronic permittivity, and is half way between at 0.4 Å. In our tests DD-RSH-CAM gives Cu₂O its measured gap, but makes those of CuCl, CuBr and CuI 0.5 to 0.8 eV too wide.", "As the Fermi level rises through the gap, the defect's charge goes from 0 to −2. (0/−2) lies 0.81 eV above the valence-band top and 0.16 eV below the conduction-band bottom. It takes more than one electron at once, but there the charge −1 lies 0.02 eV higher, so near that a negative U isn't shown. No positive state was found to be stable in the gap.", "Counting from the valence-band top, the study from r²SCAN+rVV10's energies, in HSE06's gap of 0.8 eV, has no level in the gap.", "At a charge of 0, one Hg atom nearby moves 2.6 Å, into the empty site, and then has 1 Si at 2.65 Å and 2 Cu at 2.70 to 2.78 Å. At a charge of −2, one Cu atom nearby moves 1.4 Å towards the site, and then has 1 Si at 2.32 Å, 1 Hg at 2.61 Å, 1 Cu at 2.66 Å and 1 Te at 2.77 Å.", "That near the conduction-band bottom, and at so high a charge, (0/−2) may not lie in the gap at all, given the error of the correction for the cell's size.", "At a charge of 0 it has in effect become Hg on S's site beside a vacancy of Hg. No barrier to that change was calculated, so a plain vacancy may persist, with other levels. Only the nearest neighbours are listed, so longer bonds may be left out."]}, "run_times": {"this_property": ["Our DFT code, r²SCAN DFPT permittivity and Born charges with their ground state (8 atoms, 200 k-points, further k-points of its own for the field's response): 2.5 min on 16 vCPUs (AMD EPYC).", "Our DFT code, RPA@r²SCAN dielectric matrix at one q-point with its ground state (8 atoms, 4 k-points, 842 empty bands, 150 eV screening cutoff): 43 s on 16 vCPUs (AMD EPYC).", "Our DFT code, DD-RSH-CAM single point, 2 runs (8 atoms, 75 k-points): 56 s to 1.8 min each on 16 vCPUs.", "Our DFT code, DD-RSH-CAM's screened stand-in single point with band energies (8 atoms, 75 k-points, bands at 2 k-points): 84 s on 16 vCPUs (AMD EPYC).", "Our DFT code, r²SCAN single point, 2 runs (8 atoms): 10 s (48 k-points) and 29 s (200 k-points) on 4 vCPUs (AMD EPYC).", "Our DFT code, r²SCAN single point with band energies (8 atoms, 120 k-points, bands at 172 k-points): 16 s on 16 vCPUs (AMD EPYC).", "Our DFT code, r²SCAN single point with band energies (8 atoms, 120 k-points, bands at 10 k-points): 18 s on 4 vCPUs (AMD EPYC).", "Our DFT code, HSE06 single point with band energies, 2 runs (8 atoms, 75 k-points): 2.0 min (bands at 2 k-points) and 2.6 min (bands at 5 k-points) on 16 vCPUs (AMD EPYC).", "Our DFT code, HSE06 single point (8 atoms, 75 k-points): 38 s on 16 vCPUs (AMD EPYC).", "Our DFT code, r²SCAN single point with band energies (8 atoms, 100 k-points, bands at 4 k-points): 21 s on 4 vCPUs (Intel Xeon Platinum 8488C).", "Our DFT code, r²SCAN DFPT permittivity and Born charges with their ground state (8 atoms, 45 k-points): 9.5 min on 4 vCPUs (Intel Xeon 6975P-C).", "Our DFT code, r²SCAN DFPT Γ-point phonons with their ground state (8 atoms, 45 k-points): 36 min on 4 vCPUs (AMD EPYC 9R45).", "pydefect, finite-size charge corrections, 18 runs: 2 to 3 s each on 4 vCPUs (AMD EPYC), summing to 45 s.", "Our DFT code, DD-RSH-CAM single point of the perfect supercell for the step to the valence-band top (48 atoms, 1 k-point): 18 s on 16 vCPUs (Intel Xeon).", "Our DFT code, DD-RSH-CAM single point with band edges for the step to the valence-band top (8 atoms, 125 k-points): 44 s on 16 vCPUs (Intel Xeon).", "Its runs, timed or not, include those on the perfect crystal, and the semilocal search for the defect's structures."]}}